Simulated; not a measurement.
{"formula": "HfPt", "space_group": "Cmcm", "property": "surface energy and work function", "of": {"face": "(0 1 0)", "termination": "Pt, with Hf at 0.51 Å beneath it as cut"}, "method": {"name": "r²SCAN on a slab", "program": "dft", "known_error": "In our r²SCAN tests, work functions were 0.2 eV too low on average and up to 0.7 (37 faces of 16 crystals), and five elements' mean surface energies within 21% of measurement; compounds' are untested."}, "notes": ["The surface stress is rough: in our test on one face of a metal, it went from 0.8 to 1.9 N/m with the mesh and the thickness.", "The cut breaks 27.7 Hf–Pt (2.95 Å) and 13.8 Pt–Pt (2.87 Å) bonds per nm², for the two new faces together.", "The slab is bare and stoichiometric. A learned potential (PET-OMat) chose its cut and starting positions, from which r²SCAN relaxed it. A reconstruction may have been missed, and no other thickness was tried.", "The values leave out spin–orbit coupling."], "values": {"surface_energy_J_per_m2": 1.87, "work_function_eV": 4.49, "tensile_surface_stress_averaged_over_directions_N_per_m": 0.9, "outer_atoms_move_out_from_slab_middle_A": {"Pt": -0.14}}, "structure": {"cell": {"a": 3.381, "b": 10.321, "c": 4.277}, "sites": [["Hf", "4c", 0, 0.1421, 0.25], ["Pt", "4c", 0, 0.4074, 0.25]], "relaxed_in": "r²SCAN", "starting_structure": "a calculated one from the Materials Project", "slab": {"atoms": 12, "thickness_A": 15.5, "surface_cell": {"a": 3.38, "b": 4.28, "gamma": 90.0}}}, "ground_state": {"method": "r²SCAN", "program": "dft", "energy_above_hull_meV_per_atom": 0, "magnetic_order": "none"}, "notes_on_the_results": {"notes": ["Another cut of this face gives 1.85 J/m²."]}, "run_times": {"this_property": ["The learned potential PET-OMat, first guess at the structure, which DFT may not use (4 atoms): 10 s on 4 vCPUs (AMD EPYC).", "The learned potential PET-OMat, screening and relaxations of candidate slabs, 4 runs (at most 112 atoms): from 20 s (1 face) to 2.1 min (12 faces) on 16 vCPUs, summing to 3.2 min.", "r²SCAN relaxation in a fixed cell, 3 runs (cell with vacuum): from 37 s (12 atoms, 99 k-points, 4 steps) to 2.5 min (20 atoms, 66 k-points, 5 steps) on 4 vCPUs, summing to 3.8 min.", "r²SCAN relaxation in a fixed cell (16 atoms, 121 k-points, cell with vacuum, 4 steps): 28 s on 16 vCPUs (AMD EPYC).", "r²SCAN single point, 6 runs: from 41 s (4 atoms, 16×16×16 k-mesh) to 5.8 min (20 atoms, 128 k-points, cell with vacuum) on 4 vCPUs, summing to 13 min.", "r²SCAN single point (16 atoms, 256 k-points, cell with vacuum): 36 s on 16 vCPUs (AMD EPYC).", "Together these used 2.3 vCPU-hours.", "These runs were for 4 cuts of its faces together."]}}